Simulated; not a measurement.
{"material": "amorphous Ta₆₈Al₃₂ oxide", "nominal_atomic_percent": {"Al": 10.06, "O": 68.55, "Ta": 21.38}, "how_its_cells_were_made": "The learned potential PET-MAD-S 1.6 cooled 6 melts of about 102 atoms (starting temperature 4000 to 4400 K) at 88 to 98 K/ps, with its pressure corrected to DFT's, to 45% of their starting temperature, and then to 300 K in a few ps. VASP, in r²SCAN+rVV10 without spin, then relaxed each glass's atoms and volume at 0 K. Springs kept the hot anions from pairing. So fast a quench leaves more disorder than a real glass has, and the composition may really crystallise or unmix.", "cell": "Number 5 of 6. One cell's values scatter about the glass's.", "atoms_in_the_cell": {"Al": 10, "O": 70, "Ta": 22}, "structure": {"method": "A learned potential's quench, last relaxed in r²SCAN+rVV10 by our DFT code.", "cubic_cell_side_angstrom": 11.158, "positions_angstrom": {"Al": [[5.09, 1.09, 2.28], [6.75, 1.16, 0.04], [0.52, 2.78, 0.79], [1.76, 3.02, 3.7], [0.25, 3.18, 6.09], [7.81, 0.34, 8.54], [1.89, 0.54, 1.68], [5.11, 7.56, 3.7], [0.62, 4.25, 9.34], [0.15, 7.28, 2.68]], "O": [[4.36, 8.43, 1.51], [4.52, 3.93, 9.84], [1.44, 11.08, 3.99], [7.06, 7.36, 7.94], [0.06, 10.6, 8.5], [2.75, 6.83, 6.09], [4.45, 4.66, 1.39], [0.28, 6.52, 4.23], [1.91, 4.73, 3.18], [1.94, 1.23, 8.52], [6.57, 3.56, 5.2], [5.87, 7.0, 5.26], [1.01, 8.16, 10.68], [9.96, 9.78, 0.26], [4.08, 7.11, 8.34], [8.25, 1.16, 1.07], [10.94, 1.41, 6.56], [2.44, 0.9, 0.03], [7.52, 4.7, 1.0], [9.81, 8.26, 9.03], [3.81, 6.38, 3.43], [5.7, 5.93, 10.46], [10.22, 8.7, 2.89], [6.4, 8.45, 10.62], [10.12, 7.46, 6.54], [2.57, 9.33, 5.57], [3.17, 6.61, 11.08], [3.51, 0.35, 2.6], [11.07, 0.91, 1.15], [6.93, 1.64, 7.71], [8.82, 6.53, 3.63], [3.42, 9.73, 10.57], [3.5, 2.76, 3.95], [7.78, 10.06, 7.45], [10.45, 6.63, 1.23], [8.19, 5.22, 9.75], [1.67, 4.36, 0.58], [10.77, 10.02, 5.91], [10.19, 3.75, 1.12], [4.11, 0.58, 5.49], [4.46, 2.56, 6.99], [8.06, 5.8, 6.02], [9.66, 0.2, 3.53], [1.38, 8.21, 7.82], [0.19, 3.38, 7.86], [5.75, 11.01, 1.16], [10.66, 5.39, 10.07], [7.92, 9.65, 1.88], [6.78, 2.77, 10.21], [8.53, 7.2, 11.14], [5.85, 1.4, 3.8], [1.71, 9.9, 1.61], [1.77, 3.99, 5.55], [0.33, 2.29, 4.44], [5.13, 9.11, 6.73], [10.22, 4.37, 5.65], [6.54, 7.75, 2.57], [7.87, 8.95, 4.92], [5.62, 2.29, 1.12], [6.04, 4.64, 7.83], [4.74, 9.28, 3.94], [0.35, 2.65, 10.17], [4.42, 4.67, 5.48], [3.2, 10.07, 8.17], [4.73, 1.27, 9.43], [7.11, 11.11, 10.04], [1.78, 7.2, 1.97], [1.61, 2.26, 2.12], [2.14, 5.05, 8.96], [9.33, 1.17, 8.88]], "Ta": [[9.51, 11.15, 1.59], [3.41, 10.52, 4.35], [6.33, 5.2, 6.06], [10.33, 8.1, 10.81], [5.92, 4.05, 0.28], [2.73, 5.45, 1.59], [2.82, 5.47, 4.92], [2.59, 8.63, 0.62], [6.88, 8.68, 6.6], [6.09, 9.13, 1.11], [8.38, 8.31, 3.27], [11.12, 1.45, 8.55], [3.22, 8.53, 7.18], [9.86, 6.1, 5.28], [3.15, 0.32, 9.57], [11.02, 0.39, 4.82], [4.9, 2.43, 5.08], [10.91, 8.99, 7.56], [5.63, 2.72, 8.44], [9.38, 5.18, 0.3], [7.22, 6.78, 9.75], [3.74, 5.72, 9.52]]}}, "density": {"method": "The volume that VASP's r²SCAN+rVV10 gave after the learned potential's quench.", "known_error": "It was 4% from the measured density (root mean square) in 45 oxide glasses and dense films.", "g_per_cm3": 6.42}, "thermal_conductivity": {"method": "Calculated by the harmonic theory of Allen and Feldman, in r²SCAN+rVV10 without spin, by our plane-wave PAW DFT code. That relaxed the cell's atoms again at its volume, to 0.003 eV/Å, and found its force constants by perturbation theory, at 500 eV and Γ. They were interpolated to 4×4×4 wavevectors, with the long-ranged forces of the Born charges. A mode's diffusivity sums its couplings to the others by the heat flux, and we gave that sum's delta function a Gaussian's standard deviation of 1.2 meV, which is four spacings of the lower half of the modes. The modes have Bose–Einstein statistics, and the structure is frozen at every temperature. Anharmonicity, the long free paths of sound waves, any electrons' heat and a film's interfaces are left out.", "known_error": "It usually reads low, and it failed its check on films. For about 55 bulk oxide glasses at room temperature, it gave a median 0.8 of the measured value, and 0.65 to 1.1 for eight in ten. About a quarter of those were measured as diffusivities, which we multiplied by our own heat capacities. For 19 oxide and nitride films the median was 0.8 too, but that range was 0.5 to 1.6, and it predicted the changes between one laboratory's films no better than assuming none. In–Zn and In–Ga–Zn oxides read 0.45 to 0.75, and no oxide of Hf or Zr could be checked. Other temperatures are nearly unchecked, and the cold values can be much lower still, as Si₃N₄'s was at 100 K.", "cautions": ["Some of these results are doubtful; see the notes after them."], "at_300_k_w_per_m_k": 0.745, "along_x_y_and_z_at_300_k_w_per_m_k": [0.717, 0.789, 0.729], "by_temperature_w_per_m_k": {"100 K": 0.391, "150 K": 0.526, "200 K": 0.622, "250 K": 0.693, "300 K": 0.745, "400 K": 0.816, "500 K": 0.858, "600 K": 0.884}, "notes_on_the_results": {"cautions": ["In this cell, some interpolated modes away from Γ are imaginary, and are left out."]}}, "dielectric_response": {"method": "Perturbation theory in r²SCAN+rVV10 by our DFT code, on a shifted 2×2×2 mesh, with the ions' part from the harmonic modes at Γ. One soft mode can dominate that part in a cell.", "known_error": "These weren't themselves checked against measurements. In 356 oxide cells both constants were a median 2% above those of a method in VASP, whose static constant erred by about 25% against measured oxides. That one was 1.6 to 1.8 times too high for five of nine films with much La or Zr, and only 0.4 to 0.6 of the four highest measured constants, those of Nb₂O₅, SrTa₂O₆, LaLuO₃ and a bismuth borate.", "electronic_dielectric_constant": 3.72, "static_dielectric_constant": 12.5, "mean_born_charges_e": {"Al": 3.3, "O": -2.25, "Ta": 5.65}}, "run_times": ["r²SCAN+rVV10 relaxation, perturbation theory with a field and Allen–Feldman sums in our DFT code (102 atoms): 659 s on 16 vCPUs (AMD EPYC)."]}